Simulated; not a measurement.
{"formula": "Hf5Co4Pt", "space_group": "P4/mmm", "property": "orbital make-up of the electronic states", "method": {"name": "r²SCAN, with Löwdin's projections of the states", "program": "our DFT code", "known_error": "In our tests on 61 crystals, our DFT code and VASP agreed within 0.05 eV on a centre and 1 point on a share nine times in ten, but another choice of orbitals often changes a share by 10 to 60% of itself, and typically moves a centre by 0.1 eV, or by 0.3 for an early metal's d and 0.7 for a metal's p."}, "notes": ["Our DFT code projects the states on free atoms' orbitals, made orthogonal by Löwdin's method, and our own script averages over energy, so counts and shares are approximate.", "A shell's centre is the mean energy of the middle 80% of its filled states, over all its element's atoms, and its marks are the means around their 10% and 90% points. Its count includes its share of the bonds, so a formally empty shell has one too.", "Energies are from the Fermi level, and states are counted down to −12 eV, or −17 for Hf 5d. A shell may have gaps between its marks, so its centre is a mean and needn't be a level. Weight in a distant band can pull a mark far out, and the centre too.", "Densities of states are of both spins, and are converged to about 5%, except beside narrow peaks and in dips. Those at the Fermi level are averaged over about 0.1 eV, so beside a steep edge they take in its tail.", "The rest of the states lies in shells that aren't named, such as most elements' outer s, or in no orbital, as between the atoms. Most metals' empty p shells aren't projected on, so their neighbours' counts and shares take in part of that weight.", "These states are calculated without spin–orbit coupling, which would split Hf 5d and Pt 5d.", "The remaining notes are on the crystal's structure and ground state.", "r²SCAN puts the magnetic metals Cr, Fe and Co too low in energy beside many of their compounds, so one that has been made can seem unstable, most of all where that element is among its competing phases.", "r²SCAN can give a metal moments that are too large, or that the real one lacks, and can choose the wrong order."], "structure": {"cell": {"a": 3.198, "c": 16.056}, "sites": [["Hf", "1a", 0, 0, 0], ["Hf", "2g", 0, 0, 0.1958], ["Hf", "2g", 0, 0, 0.3923], ["Co", "2h", 0.5, 0.5, 0.0979], ["Co", "2h", 0.5, 0.5, 0.2945], ["Pt", "1d", 0.5, 0.5, 0.5]], "relaxed_in": "r²SCAN", "starting_structure": "a guess, made by putting other elements into a known structure and scaling its cell"}, "values": {"filled_shells": {"Hf 5d": {"electrons_per_atom": 3.1, "centre_eV": -2.75, "lower_mark_eV": -5.1, "upper_mark_eV": -0.7}, "Co 3d": {"electrons_per_atom": 7.7, "centre_eV": -2.58, "lower_mark_eV": -4.0, "upper_mark_eV": -1.4}, "Pt 5d": {"electrons_per_atom": 8.9, "centre_eV": -4.39, "lower_mark_eV": -5.7, "upper_mark_eV": -2.3}}, "states_at_the_fermi_level_per_eV_per_atom": 0.55, "mean_states_per_eV_per_atom_in_ranges_from_the_fermi_level": {"−1.5 to 0 eV": 0.61, "−0.3 to 0 eV": 0.48, "0 to 0.3 eV": 0.56, "0 to 1.5 eV": 0.88}, "shares_at_the_fermi_level_percent": {"Hf 5d": 60, "Co 3d": 15, "Pt 5d": 7, "the rest": 19}, "states_at_the_fermi_level_per_eV_per_atom_of_its_element": {"Hf 5d": 0.66, "Co 3d": 0.21, "Pt 5d": 0.37}}, "ground_state": {"method": "r²SCAN", "program": "our DFT code", "energy_above_hull_meV_per_atom": 46, "magnetic_order": "antiferromagnetic"}, "notes_on_the_results": {"notes": ["Within 1.5 eV of the Fermi level the density of states, per eV and atom and averaged over about 0.1 eV, is highest (1.52) at the lower end of that range. Within 1.5 eV of the Fermi level it is lowest (0.36) at −0.35 eV."]}, "run_times": {"this_property": ["Our DFT code, r²SCAN single point with density of states (20 atoms, 363 k-points, 1,323-point k-mesh for the density of states, spin-polarised): 86 s on 16 vCPUs (AMD EPYC)."]}}